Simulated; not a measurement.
{"formula": "Ba3Lu2O5Te", "space_group": "P4/mmm", "property": "orbital make-up of the electronic states", "method": {"name": "r²SCAN, with Löwdin's projections of the states", "program": "our DFT code", "known_error": "In our tests on 61 crystals, our DFT code and VASP agreed within 0.05 eV on a centre and 1 point on a share nine times in ten, but another choice of orbitals often changes a share by 10 to 60% of itself, and typically moves a centre by 0.1 eV, or by 0.3 for an early metal's d and 0.7 for a metal's p."}, "notes": ["Our DFT code projects the states on free atoms' orbitals, made orthogonal by Löwdin's method, and our own script averages over energy, so counts and shares are approximate.", "A shell's centre is the mean energy of the middle 80% of its filled states, over all its element's atoms, and its marks are the means around their 10% and 90% points. Its count includes its share of the bonds, so a formally empty shell has one too.", "What a shell has below the lowest energy that is counted, as in the 2s bands of N, O and F, is left out, so its count can be short.", "Energies are from the valence-band top, and states are counted down to −12 eV, or −17 for Ba 5p and Te 5s. A shell may have gaps between its marks, so its centre is a mean and needn't be a level. Weight in a distant band can pull a mark far out, and the centre too.", "The shares of the highest filled and the lowest empty state are means over any states that are degenerate with them. Those within 0.3 eV can differ, since a flatter band nearby can outweigh that state.", "The rest of the states lies in shells that aren't named, such as most elements' outer s, or in no orbital, as between the atoms. Most metals' empty p shells aren't projected on, so their neighbours' counts and shares take in part of that weight.", "The empty d shell of Ba is projected on for the shares, and not for the counts.", "The d shells of Ba and Lu are wide enough to take in part of the neighbours' states, so their weight in the filled states can be too high.", "r²SCAN puts Lu's filled 4f levels too high, so their centre is too shallow.", "These states are calculated without spin–orbit coupling, which would split Ba 5p, Lu 4f and Te 5p.", "The remaining notes are on the crystal's structure and ground state.", "The gap in r²SCAN is typically 20 to 30% too narrow, by our tests.", "With spin–orbit coupling a gap in r²SCAN is usually too narrow, so it needn't be nearer the real one than the gap without."], "values": {"filled_shells": {"Ba 5p": {"electrons_per_atom": 5.9, "centre_eV": -12.29, "lower_mark_eV": -13.0, "upper_mark_eV": -11.4}, "Lu 5d": {"electrons_per_atom": 1.4, "centre_eV": -3.18, "lower_mark_eV": -4.1, "upper_mark_eV": -2.0}, "Lu 4f": {"electrons_per_atom": 14.0, "centre_eV": -2.67, "lower_mark_eV": -3.2, "upper_mark_eV": -2.0}, "O 2p": {"electrons_per_atom": 5.1, "centre_eV": -2.73, "lower_mark_eV": -3.9, "upper_mark_eV": -1.5}, "Te 5s": {"electrons_per_atom": 1.8, "centre_eV": -9.42, "lower_mark_eV": -10.3, "upper_mark_eV": -9.3}, "Te 5p": {"electrons_per_atom": 5.2, "centre_eV": -1.08, "lower_mark_eV": -2.0, "upper_mark_eV": -0.2}}, "shares_within_0.3_eV_of_the_valence_band_top_percent": {"Te 5p": 80, "Ba 5d": 11, "O 2p": 6, "Lu 4f": 1, "the rest": 3}, "shares_within_0.3_eV_of_the_conduction_band_bottom_percent": {"Ba 5d": 70, "Lu 5d": 5, "O 2p": 5, "Te 5s": 1, "the rest": 19}, "shares_of_the_highest_filled_state_percent": {"Te 5p": 82, "Ba 5d": 7, "O 2p": 7, "the rest": 3}, "shares_of_the_lowest_empty_state_percent": {"Ba 5d": 70, "Lu 5d": 5, "O 2p": 3, "Te 5s": 1, "the rest": 22}}, "structure": {"cell": {"a": 4.364, "c": 11.771}, "sites": [["Ba", "1a", 0, 0, 0], ["Ba", "2g", 0, 0, 0.3353], ["Lu", "2h", 0.5, 0.5, 0.1756], ["O", "1c", 0.5, 0.5, 0], ["O", "4i", 0, 0.5, 0.197], ["Te", "1d", 0.5, 0.5, 0.5]], "relaxed_in": "r²SCAN", "starting_structure": "a calculated one, made by putting other elements into a structure from the Materials Project or the Crystallography Open Database and relaxing it with the learned potential PET-OMat"}, "ground_state": {"method": "r²SCAN", "program": "our DFT code", "energy_above_hull_meV_per_atom": 0, "magnetic_order": "none"}, "notes_on_the_results": {"notes": ["The highest energy at which Ba 5p holds most of the states is −11.61 eV, and the next band begins 2.00 eV above that."]}, "run_times": {"this_property": ["Our DFT code, r²SCAN single point with density of states, 2 runs (11 atoms, 108 k-points, 845-point k-mesh for the density of states): 19 to 22 s each on 16 vCPUs (Intel Xeon).", "Of these, the runs added for the analysis of the shells (methods run: r²SCAN) used 5.9 vCPU-minutes.", "Of these, the runs added for the analysis of the band edges (methods run: r²SCAN) used 5.1 vCPU-minutes.", "A calculation may also rest on runs that weren't added for it."]}}